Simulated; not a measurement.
{"formula": "LiF", "space_group": "Fm-3m", "property": "relaxed structure and ground state", "method": {"name": "rev-vdW-DF2", "program": "VASP 6.6.1", "in_general": "The crystal is relaxed with density functional theory in VASP, a plane-wave PAW code, using rev-vdW-DF2, a nonlocal van der Waals functional, with spin. DFT starts from a learned potential's guess (PET-MAD or PET-OMat) where that lies near the starting structure, and from the starting structure too where the guess goes far. A few collinear magnetic orders are tried wherever a moment survives, and the relaxation keeps the starting symmetry unless such an order lowers it. All this is at 0 K, for perfectly ordered crystals, without zero-point energy, spin–orbit coupling or a Hubbard U. VASP gives the energies, forces and stresses, and our own optimiser moves the atoms and the cell, with the stress corrected for the finite cutoff."}, "structure": {"cell": {"a": 4.033}, "sites": [["Li", "4a", 0, 0, 0], ["F", "4b", 0.5, 0.5, 0.5]], "relaxed_in": "rev-vdW-DF2", "starting_structure": "a measured one from the Crystallography Open Database", "before_relaxation": {"space_group": "Fm-3m", "cell": {"a": 4.028}, "sites": [["Li", "4a", 0, 0, 0], ["F", "4b", 0.5, 0.5, 0.5]]}}, "values": {"volume_Å3_per_atom": 8.2, "density_g_per_cm3": 2.63, "formation_energy_eV_per_atom": -3.077, "band_gap_eV": 9.08, "least_direct_gap_eV": 9.08, "magnetic_order": "none"}, "measured": ["Measured at an unlisted temperature: a = 4.028 Å (Ott, Zeitschrift für Kristallographie, 1926; COD 1010990). Cells that old were often given in kX units, and so may be 0.2% too short. The relaxed volume is 0.4% larger."], "notes_on_the_results": {"notes": ["Relaxed LiF: space group Fm-3m, 2 atoms in the primitive cell, 8.20 Å³ per atom, 2.63 g/cm³", "Neighbours: Li has 6 F at 2.02 Å [LiF₆ octahedron]. F has 6 Li at 2.02 Å. The shortest Li–Li distance is 2.85 Å.", "Formation energy: −3.077 eV per atom, from bcc Li (space group Im-3m) and F₂ molecules.", "Magnetism: no moments survive from a start with parallel spins.", "Band gap (rev-vdW-DF2): 9.08 eV, direct, at Γ."]}, "run_times": {"this_calculation": ["VASP, rev-vdW-DF2 single point, 2 runs (2 atoms): 7 s (11×11×11 k-mesh) and 13 s (7×7×7 k-mesh, spin-polarised, light settings) on 16 vCPUs (AMD EPYC).", "The learned potential PET-OMat, finite-difference Hessian to precondition DFT's relaxation (2 atoms): 8 s on 4 vCPUs (Intel Xeon).", "VASP, rev-vdW-DF2 relaxation (2 atoms, 7×7×7 k-mesh, 3 steps): 14 s on 16 vCPUs (AMD EPYC).", "VASP, rev-vdW-DF2 single point with band energies (2 atoms, 8×8×8 k-mesh, bands at 141 k-points): 14 s on 16 vCPUs (AMD EPYC).", "Together these used 13 vCPU-minutes."]}}